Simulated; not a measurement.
{"formula": "Zr3SnCN", "space_group": "P-3m1", "property": "Bader charges", "method": {"name": "r²SCAN, with Bader's analysis of the density", "program": "our DFT code", "known_error": "In our tests on over 100 crystals, our DFT code's and VASP's mean charges of an element differed by 0.01 e in the median, and by about 0.3 e at most, in perchlorates, where our DFT code's match a calculation with all the electrons."}, "notes": ["Sites are numbered by element in the order of the structure's list, and are given only where an element's atoms differ by 0.05 e or more.", "A Bader charge is not an oxidation state: in a salt it's usually smaller, and in an alloy it also counts how the atoms share the space.", "Our own script averages the atoms' charges, and gives any maximum of the density on a bond between two like atoms of a non-metal or metalloid to those atoms.", "Electrons between the atoms, as in an electride, count as an atom's unless the density has a maximum there.", "The values leave out spin–orbit coupling."], "values": {"mean_charges_e": {"Zr": 1.69, "Sn": -0.99, "C": -2.11, "N": -1.96}, "charges_of_unlike_sites_e": {"Zr1": 1.92, "Zr2": 2.04, "Zr3": 1.63, "Zr4": 1.44}, "mean_basin_volumes_Å3": {"Zr": 13.5, "Sn": 27.8, "C": 14.3, "N": 13.0}}, "structure": {"cell": {"a": 3.31, "c": 20.109}, "sites": [["Zr", "1a", 0, 0, 0], ["Zr", "1b", 0, 0, 0.5], ["Zr", "2d", "1/3", "2/3", 0.1297], ["Zr", "2d", "1/3", "2/3", 0.3706], ["Sn", "2c", 0, 0, 0.251], ["C", "2d", "1/3", "2/3", 0.93], ["N", "2d", "1/3", "2/3", 0.5636]], "relaxed_in": "r²SCAN", "starting_structure": "a calculated one from the Open Quantum Materials Database"}, "ground_state": {"method": "r²SCAN", "program": "our DFT code", "energy_above_hull_meV_per_atom": 43, "magnetic_order": "none"}, "run_times": {"this_property": ["Our DFT code, r²SCAN single point with Bader charges (12 atoms, 450 k-points): 28 s on 4 vCPUs (AMD EPYC)."]}}